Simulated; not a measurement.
{"formula": "BN", "space_group": "P6_3/mmc", "property": "a calculation that gave no result", "of": {"calculation": "a search for hops corrected by DFT", "settings": {"ion": "B", "by": "vacancy", "directions": 1}}, "method": {"name": "a search for hops corrected by DFT, for the crystal as relaxed in r²SCAN+rVV10", "program": "UPET 0.3.1, and the DFT code"}, "notes": ["The remaining notes are on the crystal's structure and ground state.", "The gap in r²SCAN+rVV10 is typically 20 to 30% too narrow, by our tests."], "structure": {"cell": {"a": 2.501, "c": 6.525}, "sites": [["B", "2c", "1/3", "2/3", 0.25], ["N", "2d", "1/3", "2/3", 0.75]], "relaxed_in": "r²SCAN+rVV10", "starting_structure": "a measured one from the Crystallography Open Database"}, "ground_state": {"method": "r²SCAN+rVV10", "program": "dft", "energy_above_hull_meV_per_atom": 0, "magnetic_order": "none"}, "notes_on_the_results": {"notes": ["No barrier is given for B by vacancies, since DFT moves the saddle's atoms so far from the learned potential's places that it may be another one. The search ran in the learned potential PET-MAD, in a supercell of 48 atoms that repeats every 8.2 Å, with the crystal's lattice held. The vacancy is made by removing B³⁺, against a uniform background charge. B has covalent bonds here, so a real vacancy may take a lower charge. Energies are counted from the vacancy's lowest form, and the potential's values, with the same correction for the cell's size, are in brackets. Those come from structures that the potential relaxed and DFT didn't. The hop calculated in r²SCAN+rVV10 is one of 2.50 Å along a, with its saddle at 2.47 eV (1.93). The potential's own energies, on structures that it relaxed and DFT didn't, give 1.93 eV. Taken as they stand, DFT's give a path in the ab plane at 2.47 eV, which includes −0.04 eV for the cell's size, from structures that the potential relaxed and DFT didn't. That figure fails a check, so it may be far off, and doesn't count as a value. In the supercell the potential has 1.97 eV for the saddle that limits its own easiest path, and on the same structures, with no atom moved, a second potential, PET-OMat, has 2.41 eV."]}, "run_times": {"this_calculation": ["The learned potential PET-MAD, relaxations and nudged elastic bands for a vacancy's hops (47 atoms, at least 1 path, minima and saddles relaxed again with 287 atoms): 9.0 min on 16 vCPUs (AMD EPYC).", "The learned potential PET-MAD, finite-difference Hessian to precondition DFT's steps, 2 runs (47 atoms): 30 to 32 s each on 4 vCPUs (AMD EPYC).", "r²SCAN+rVV10 single point, 22 runs (47 atoms, 1 k-point, charged cell): 31 s to 1.9 min each on 4 vCPUs, summing to 17 min.", "Together these used 3.6 vCPU-hours."]}}